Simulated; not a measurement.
{"formula": "Y2WO6", "space_group": "P2_12_12_1", "property": "point defect", "of": {"defect": "F on O's site", "site": ["O", "4a", 0.0827, 0.8439, 0.0307]}, "method": {"name": "r²SCAN supercell at one k-point, searched from several starting structures in PBEsol, corrected for its size, and set against HSE06's band edges", "program": "VASP 6.6.1, with our DFT code for the band edges and the permittivity, and pydefect 0.10.1 for the correction"}, "notes": ["The remaining notes are on the crystal's structure and ground state.", "A real form can lie above another if it is made at high pressure or temperature. DFT can also misrank two forms, as r²SCAN puts rutile above anatase, and hcp Co above bcc.", "In a wide-gap oxide of Ti, V, Nb, Ta, Mo or W, the gap in r²SCAN is typically 0 to 15% below the measured edge of absorption, by our tests."], "caution": "Some of these results are doubtful; see the notes after them.", "values": {"host_band_gap_eV": 4.99, "stable_charges": [1, 0], "transition_levels": [{"charges": "+1/0", "above_valence_band_eV": 4.1, "below_conduction_band_eV": 0.88}], "formation_energy_with_fermi_level_at_valence_band_top_eV": {"+1": -3.18, "0": 0.92, "-1": 6.68}, "formation_energy_with_fermi_level_in_mid_gap_eV": -0.69, "growth_for_these_energies": {"favours_the_defect": "most", "chemical_potentials_from_elements_at_0_K_eV": {"F": -4.18, "O": -3.16}, "in_equilibrium_with": ["elemental W", "solid YF₃ from the Materials Project"]}, "unpaired_electrons": {"+1": 0, "0": 1}, "capture_of_a_carrier": {"charge_before": 0, "captures": "hole", "zero_phonon_line_eV": 4.1, "relaxation_energy_eV": 0.97, "mean_phonon_energy_meV": 81, "huang_rhys_factor": 12.0, "classical_barrier_to_nonradiative_capture_eV": 2.52, "emission_peak_if_radiative_eV": 3.13, "emission_width_at_300_K_eV": 0.69}}, "structure": {"cell": {"a": 5.22, "b": 9.049, "c": 9.905}, "sites": [["Y", "4a", 0.0196, 0.103, 0.4656], ["Y", "4a", 0.0369, 0.2195, 0.8719], ["W", "4a", 0.0392, 0.495, 0.3471], ["O", "4a", 0.0827, 0.8439, 0.0307], ["O", "4a", 0.1749, 0.9528, 0.2965], ["O", "4a", 0.1831, 0.6374, 0.8194], ["O", "4a", 0.1932, 0.6392, 0.2365], ["O", "4a", 0.2307, 0.1129, 0.0679], ["O", "4a", 0.2525, 0.4102, 0.9936]], "relaxed_in": "r²SCAN", "starting_structure": "a measured one from the Crystallography Open Database"}, "ground_state": {"method": "r²SCAN", "program": "our DFT code", "energy_above_hull_meV_per_atom": 16, "magnetic_order": "none"}, "notes_on_the_results": {"notes": ["Charges from +1 to −1 were calculated, in a supercell of 72 atoms whose images lie 10.4 Å apart. There, at one mean-value k-point, away from Γ, VASP relaxed twelve defect structures with PBEsol, and then, with r²SCAN, the best at each charge that the defect held. A relaxation stops, often at its first step in the second functional, once it is predicted to gain under 4 meV more in the first or 8 meV in the second, and that gain is counted. One that runs out of steps may have up to 50 meV left. The size correction (after Kumagai and Oba) uses a static permittivity of 16.9 to 19.6 by axis. Of three sites it is on the one that is lowest at a charge of +1, by 0.03 and 0.23 eV in PBEsol. Its other charges were started only there, and on another site its levels may differ. Of the six sites that O has, only three were calculated.", "Aligned by the mean electrostatic potential, HSE06's valence-band top lies 0.74 eV below r²SCAN's, and its conduction-band bottom 0.44 eV above r²SCAN's, whose gap is 3.81 eV with the supercell's settings. These values leave out spin–orbit coupling, which narrows the ground state's gap by 0.08 eV. Unless it is said below, a deep level stays put while those edges move, so its depth changes by that edge's shift.", "At a charge of +1, it has 1 W at 2.21 Å, 2 Y at 2.27 to 2.31 Å and 2 O at 2.55 Å, where O had 1 W at 1.93 Å, 2 Y at 2.24 Å and 2 O at 2.57 Å. At a charge of 0, with one unpaired electron and 76% of the atoms' spin on one W, it has 1 W at 2.22 Å, 2 Y at 2.24 to 2.27 Å and 3 O at 2.58 to 2.70 Å, where O had 1 W at 1.93 Å, 2 Y at 2.24 Å and 3 O at 2.57 to 2.85 Å.", "At a charge of 0 the defect can capture a hole from the valence-band top, which frees 4.10 eV. The atoms then move, by 1.9 amu^½ Å in mass-weighted distance, and give 0.97 eV to phonons, so the emission peaks at 3.13 eV. Of that relaxation, 0.33 eV is the correction for the cell's size, mostly for the ions' polarisation beyond it. The motion and its forces are only those within the cell. By the forces that set off that motion, the phonons' mean energy is 81 meV, and so the Huang–Rhys factor is 12. That makes the band 0.66 eV wide at half its height in the cold, and 0.69 eV at 300 K. The two states' parabolas cross 2.5 eV up, which is the classical barrier to capture without light. Any error in HSE06's gap passes into these energies. Stiff modes rule the phonons' mean energy, so the Huang–Rhys factor is a lower bound. The hole is taken from its band's edge, though by this method it first traps itself in this crystal, by 1.03 eV, which would lower the zero-phonon line by as much. In our tests in GaN, this method's emission peaks were 0.15 to 0.9 eV too low.", "At a charge of −1 the extra electrons spread widely from each of the search's usual starting structures that settled in PBEsol, whose conduction band lies too low. So four distorted starting structures were relaxed again at a k-point where that band lies 0.07 eV higher. None gave a settled structure with those electrons localised in the gap. A DX centre isn't ruled out.", "F₂ and O₂ are taken as no richer than at 1000 K and 1 bar, and all else is at 0 K. With the Fermi level less than 3.18 eV above the valence-band top its energy is below zero, so it would form until it had pushed the Fermi level back. The supercell's shape and volume were held, and the strain around this F reaches its images, so the formation energies may be too high or too low.", "At a charge of −1, where it isn't stable, the last carriers may be the band's own, which only so small a cell holds near the defect. Only the nearest neighbours are listed, so longer bonds may be left out. In such a compound of W, HSE06's gap may be too wide as well as too narrow, and the levels' depths err with it. The edges' error also passes into the formation energies of charged states, and of those with a shallow or localised carrier.", "The remaining notes are on the crystal's structure and ground state.", "The crystal lies 16 meV per atom above another structure of this formula, one from the Materials Project in space group P2/c."], "on_the_method": {"known_error": "Twenty donors' levels were 0.15 eV from measured ones on average, but the seven deeper than 0.1 eV were 0.4 off and the worst 1.4; formation energies were 0.5 eV off for Schottky and Frenkel pairs, nearly all in halides, and a like calculation of neutral oxygen vacancies was 0.8 eV off."}}, "run_times": {"this_property": ["Our DFT code, r²SCAN single point (36 atoms, 24 k-points): 27 s on 4 vCPUs (AMD EPYC).", "Our DFT code, HSE06 single point with band energies (36 atoms, 12 k-points, bands at 3 k-points): 3.7 min on 16 vCPUs (AMD EPYC).", "Our DFT code, r²SCAN single point with band energies (36 atoms, 54 k-points, bands at 4 k-points): 15 s on 16 vCPUs (AMD EPYC).", "Our DFT code, r²SCAN DFPT Γ-point phonons, permittivity and Born charges with their ground state (36 atoms, 24 k-points, further k-points of its own for the field's response): 2.8 min on 16 vCPUs (AMD EPYC).", "pydefect, finite-size charge corrections, 14 runs: 2 s each on 4 vCPUs (AMD EPYC), summing to 28 s.", "Its runs, timed or not, include those on the perfect crystal, and any on an element, but not those behind its hull of competing phases."]}}